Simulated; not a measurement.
{"formula": "Zn2WO4", "space_group": "C2/c", "property": "refractive index and optical absorption", "method": {"name": "r²SCAN+U by independent particles, moved to HSE06's gap, without excitons, local fields, phonons or spin–orbit coupling", "program": "dft", "known_error": "In our tests on 54 crystals with direct gaps over 1.2 eV, it missed the refractive index measured below the gap by 3% on average, while Abbe numbers were about a quarter too high, and absorption near the edge was often only half the measured."}, "notes": ["If p, d or f levels of W form a band edge, spin–orbit coupling mixes them, which can shrink the spread between polarisations.", "The onsets share the error of HSE06's gap. In our tests on 31 oxides and halides of Zn, Cd, Ga, In, Ge, Sn or Sb, HSE06's gap was nearly always narrower than the measured one, by 0.55 eV on average.", "Coordinates of k are in the reciprocal axes of the conventional cell.", "The remaining notes are on the crystal's structure and ground state.", "In our tests on oxides, the gap in r²SCAN with a U missed measured ones by 0.5 eV on average, and was about as often too wide as too narrow."], "caution": "Some of these results are doubtful; see the notes after them.", "structure": {"cell": {"a": 7.931, "b": 10.894, "c": 4.792, "beta": 115.25}, "sites": [["Zn", "8f", 0.1431, 0.1196, 0.4663], ["W", "4e", 0, 0.6028, 0.25], ["O", "8f", 0.1516, 0.4501, 0.1587], ["O", "8f", 0.1516, 0.2948, 0.6767]], "relaxed_in": "r²SCAN+U (U = 3 eV on W)", "starting_structure": "a calculated one from the Open Quantum Materials Database"}, "values": {"refractive_index_at_long_wavelengths": 2.5, "electronic_permittivity": 6.26, "refractive_index_at_589_nm": 3.11, "refractive_index_at_589_nm_by_polarisation": {"at 52° from c": 2.91, "along b": 2.91, "at 27° from a": 3.49}, "birefringence_at_long_wavelengths": 0.225, "birefringence_at_589_nm": 0.589, "abbe_number": null, "onset_of_direct_absorption_at_1_per_μm_eV": 1.91, "onset_above_band_gap_eV": 0.03, "onset_of_direct_absorption_at_10_per_μm_eV": 2.26, "direct_absorption_at_589_nm_per_μm": 5.8, "efficiency_of_an_ideal_solar_cell_0.5_μm_thick_by_direct_absorption_percent": 24.0}, "ground_state": {"method": "r²SCAN+U", "program": "dft", "energy_above_hull_meV_per_atom": 133, "magnetic_order": "none"}, "notes_on_the_results": {"notes": ["Every transition is moved up by 0.41 eV, which makes the least direct gap 1.91 eV, as in HSE06. The band gap in HSE06 is 1.88 eV, and without phonons nothing is absorbed between the two.", "The transition across r²SCAN+U's least direct gap, at a point near k = (0.46, 0.03, −0.33), is allowed: its Kane energy 2|p|²/m is 1.6 eV, as a mean over polarisations.", "Some polarisation reaches 1 per μm at 1.91 eV, and at 2.18 eV all of them do, a spread of 0.28 eV.", "Up to 9 eV, the mean ε₂, smoothed, has peaks of 5.6 at 2.4 eV, 3.1 at 4.2 eV and 7.4 at 5.8 eV.", "Light of 589 nm lies above the direct gap, so the index there is the real part of a complex one, which we haven't tested and which can change fast with the wavelength. The mean index doesn't rise from 656 nm to 486, where it is 3.00 and 2.68, so it has no Abbe number.", "Sunlight (AM1.5G) offers 17.4 mA/cm² above the band gap of 1.88 eV, of which a film 500 nm thick on a mirror, with no reflection at its front, absorbs 16.5. With only the radiative loss of a perfect absorber with that gap, a film's efficiency would be 24.0%.", "Spin–orbit coupling, which is left out, narrows the band gap by 0.06 eV, and may move the onsets by as much.", "The remaining notes are on the crystal's structure and ground state.", "The lowest calculated mixture of competing phases rests on the fitted energy of W, with which that metal's compounds are usually off by 0.1 eV for each of its atoms, and seldom by over 0.3. Alloys and other metal-rich compounds of W are left out in r²SCAN+U, and one of them might lower the mixture."]}, "run_times": {"this_property": ["HSE06 single point with band energies (14 atoms, 90 k-points, bands at 4 k-points): 86 s on 16 vCPUs (AMD EPYC).", "r²SCAN+U single point with independent-particle optics, 2 runs (14 atoms, 200 k-points): 30 s (1 k-point for the optics, 31 empty bands) and 13 min (52 empty bands) on 4 vCPUs (Intel Xeon).", "Together these used 79 vCPU-minutes."]}}